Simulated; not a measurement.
{"series": "Responses to fields and strains: AlN with 3 X on cation sites and 1 cation vacancy, in a cell of 48 formula units, as a film at -1% strain", "what_changes": "the element X", "about": "These values are gathered from the members' own records, and the series may have further members that aren't given here. A pair of members is compared in the methods that have both. The methods disagree on it if two put it in opposite orders, each by more than any stated margin, and it's otherwise too close to tell if one is within that margin. Signs are counted likewise. A percentage is null where the mean size is within the margin. Agreement between methods doesn't show that they're right.", "quantities": [{"quantity": "the wurtzite phase's static permittivity along c", "methods_and_checks": ["DFT, for one domain at 0 K, from structures that the learned potential PET-MAD proposed. Each functional has its own relaxations. Against measurements, the static permittivity of stress-free cells in r²SCAN+rVV10 had errors of −35 to +15% (9 values) in AlN and its alloys."], "members": [{"member": "Hf", "r²SCAN+rVV10": 9.8, "r²SCAN": 9.81, "PBEsol": 10.49, "LDA": 10.24}, {"member": "Zr", "r²SCAN+rVV10": 11.61, "r²SCAN": 11.65, "PBEsol": 12.53, "LDA": 12.19}, {"member": "Si", "r²SCAN+rVV10": 9.13, "r²SCAN": 9.16, "PBEsol": 9.79, "LDA": 9.54}], "agreement": {"margin": 0.05, "all methods": {"on_each_member's_sign": {"agree": 3, "disagree": 0}, "on_each_pair's_order": {"agree": 3, "disagree": 0}}, "r²SCAN against r²SCAN+rVV10": {"on_each_member's_sign": {"agree": 3, "disagree": 0}, "on_each_pair's_order": {"agree": 3, "disagree": 0}, "mean_difference": 0.0267, "mean_absolute_difference_as_percent_of_the_mean_size": 0.3, "mean_absolute_difference_in_changes_between_members_as_percent_of_their_mean_size": 1.2}, "PBEsol against r²SCAN+rVV10": {"on_each_member's_sign": {"agree": 3, "disagree": 0}, "on_each_pair's_order": {"agree": 3, "disagree": 0}, "mean_difference": 0.757, "mean_absolute_difference_as_percent_of_the_mean_size": 7.4, "mean_absolute_difference_in_changes_between_members_as_percent_of_their_mean_size": 10.5}, "LDA against r²SCAN+rVV10": {"on_each_member's_sign": {"agree": 3, "disagree": 0}, "on_each_pair's_order": {"agree": 3, "disagree": 0}, "mean_difference": 0.477, "mean_absolute_difference_as_percent_of_the_mean_size": 4.7, "mean_absolute_difference_in_changes_between_members_as_percent_of_their_mean_size": 6.9}}}, {"quantity": "the wurtzite phase's e33, in C/m²", "methods_and_checks": ["DFT, for one domain at 0 K, from structures that the learned potential PET-MAD proposed. Each functional has its own relaxations. Against measurements, the constants e of stress-free cells in r²SCAN+rVV10 had errors of −13 to +24% (14 values) in AlN and its alloys."], "members": [{"member": "Hf", "r²SCAN+rVV10": 1.49, "r²SCAN": 1.43, "PBEsol": 1.56, "LDA": 1.63}, {"member": "Zr", "r²SCAN+rVV10": 2.0, "r²SCAN": 1.99, "PBEsol": 2.12, "LDA": 2.13}, {"member": "Si", "r²SCAN+rVV10": 1.34, "r²SCAN": 1.29, "PBEsol": 1.41, "LDA": 1.48}], "agreement": {"margin": 0.015, "all methods": {"on_each_member's_sign": {"agree": 3, "disagree": 0}, "on_each_pair's_order": {"agree": 3, "disagree": 0}}, "r²SCAN against r²SCAN+rVV10": {"on_each_member's_sign": {"agree": 3, "disagree": 0}, "on_each_pair's_order": {"agree": 3, "disagree": 0}, "mean_difference": -0.04, "mean_absolute_difference_as_percent_of_the_mean_size": 2.5, "mean_absolute_difference_in_changes_between_members_as_percent_of_their_mean_size": 7.6}, "PBEsol against r²SCAN+rVV10": {"on_each_member's_sign": {"agree": 3, "disagree": 0}, "on_each_pair's_order": {"agree": 3, "disagree": 0}, "mean_difference": 0.0867, "mean_absolute_difference_as_percent_of_the_mean_size": 5.4, "mean_absolute_difference_in_changes_between_members_as_percent_of_their_mean_size": 7.6}, "LDA against r²SCAN+rVV10": {"on_each_member's_sign": {"agree": 3, "disagree": 0}, "on_each_pair's_order": {"agree": 3, "disagree": 0}, "mean_difference": 0.137, "mean_absolute_difference_as_percent_of_the_mean_size": 8.5, "mean_absolute_difference_in_changes_between_members_as_percent_of_their_mean_size": 1.5}}}, {"quantity": "the wurtzite phase's d33 with its plane clamped, in pm/V", "methods_and_checks": ["DFT, for one domain at 0 K, from structures that the learned potential PET-MAD proposed. Each functional has its own relaxations. Against measurements, the constants d of stress-free cells in r²SCAN+rVV10 had errors of −22 to +28% (9 values) in AlN and its alloys."], "members": [{"member": "Hf", "r²SCAN+rVV10": 4.17, "r²SCAN": 4.01, "PBEsol": 4.79, "LDA": 4.78}, {"member": "Zr", "r²SCAN+rVV10": 5.88, "r²SCAN": 5.9, "PBEsol": 6.82, "LDA": 6.5}, {"member": "Si", "r²SCAN+rVV10": 3.33, "r²SCAN": 3.22, "PBEsol": 3.81, "LDA": 3.8}], "agreement": {"margin": 0.05, "all methods": {"on_each_member's_sign": {"agree": 3, "disagree": 0}, "on_each_pair's_order": {"agree": 3, "disagree": 0}}, "r²SCAN against r²SCAN+rVV10": {"on_each_member's_sign": {"agree": 3, "disagree": 0}, "on_each_pair's_order": {"agree": 3, "disagree": 0}, "mean_difference": -0.0833, "mean_absolute_difference_as_percent_of_the_mean_size": 2.2, "mean_absolute_difference_in_changes_between_members_as_percent_of_their_mean_size": 7.1}, "PBEsol against r²SCAN+rVV10": {"on_each_member's_sign": {"agree": 3, "disagree": 0}, "on_each_pair's_order": {"agree": 3, "disagree": 0}, "mean_difference": 0.68, "mean_absolute_difference_as_percent_of_the_mean_size": 15.2, "mean_absolute_difference_in_changes_between_members_as_percent_of_their_mean_size": 18.0}, "LDA against r²SCAN+rVV10": {"on_each_member's_sign": {"agree": 3, "disagree": 0}, "on_each_pair's_order": {"agree": 3, "disagree": 0}, "mean_difference": 0.567, "mean_absolute_difference_as_percent_of_the_mean_size": 12.7, "mean_absolute_difference_in_changes_between_members_as_percent_of_their_mean_size": 5.9}}}, {"quantity": "the wurtzite phase's thickness coupling kt², in %", "methods_and_checks": ["DFT, for one domain at 0 K, from structures that the learned potential PET-MAD proposed. Each functional has its own relaxations. Against measurements, the coupling of stress-free cells in r²SCAN+rVV10 had errors of −4 to +94% (7 values) in AlN and its alloys."], "members": [{"member": "Hf", "r²SCAN+rVV10": 6.7, "r²SCAN": 6.2, "PBEsol": 7.5, "LDA": 7.9}, {"member": "Zr", "r²SCAN+rVV10": 10.3, "r²SCAN": 10.2, "PBEsol": 11.5, "LDA": 11.4}, {"member": "Si", "r²SCAN+rVV10": 5.2, "r²SCAN": 4.9, "PBEsol": 5.9, "LDA": 6.2}], "agreement": {"margin": 0.15, "all methods": {"on_each_member's_sign": {"agree": 3, "disagree": 0}, "on_each_pair's_order": {"agree": 3, "disagree": 0}}, "r²SCAN against r²SCAN+rVV10": {"on_each_member's_sign": {"agree": 3, "disagree": 0}, "on_each_pair's_order": {"agree": 3, "disagree": 0}, "mean_difference": -0.3, "mean_absolute_difference_as_percent_of_the_mean_size": 4.1, "mean_absolute_difference_in_changes_between_members_as_percent_of_their_mean_size": 7.8}, "PBEsol against r²SCAN+rVV10": {"on_each_member's_sign": {"agree": 3, "disagree": 0}, "on_each_pair's_order": {"agree": 3, "disagree": 0}, "mean_difference": 0.9, "mean_absolute_difference_as_percent_of_the_mean_size": 12.2, "mean_absolute_difference_in_changes_between_members_as_percent_of_their_mean_size": 9.8}, "LDA against r²SCAN+rVV10": {"on_each_member's_sign": {"agree": 3, "disagree": 0}, "on_each_pair's_order": {"agree": 3, "disagree": 0}, "mean_difference": 1.1, "mean_absolute_difference_as_percent_of_the_mean_size": 14.9, "mean_absolute_difference_in_changes_between_members_as_percent_of_their_mean_size": 3.9}}}, {"quantity": "the wurtzite phase's C33, in GPa", "methods_and_checks": ["DFT, for one domain at 0 K, from structures that the learned potential PET-MAD proposed. Each functional has its own relaxations. Against measurements, the stiffness of stress-free cells in r²SCAN+rVV10 had errors of −16 to +14% (19 values) in AlN and its alloys."], "members": [{"member": "Hf", "r²SCAN+rVV10": 356.0, "r²SCAN": 357.0, "PBEsol": 327.0, "LDA": 341.0}, {"member": "Zr", "r²SCAN+rVV10": 341.0, "r²SCAN": 338.0, "PBEsol": 311.0, "LDA": 328.0}, {"member": "Si", "r²SCAN+rVV10": 402.0, "r²SCAN": 402.0, "PBEsol": 371.0, "LDA": 388.0}], "agreement": {"margin": 1.5, "all methods": {"on_each_member's_sign": {"agree": 3, "disagree": 0}, "on_each_pair's_order": {"agree": 3, "disagree": 0}}, "r²SCAN against r²SCAN+rVV10": {"on_each_member's_sign": {"agree": 3, "disagree": 0}, "on_each_pair's_order": {"agree": 3, "disagree": 0}, "mean_difference": -0.667, "mean_absolute_difference_as_percent_of_the_mean_size": 0.4, "mean_absolute_difference_in_changes_between_members_as_percent_of_their_mean_size": 6.6}, "PBEsol against r²SCAN+rVV10": {"on_each_member's_sign": {"agree": 3, "disagree": 0}, "on_each_pair's_order": {"agree": 3, "disagree": 0}, "mean_difference": -30.0, "mean_absolute_difference_as_percent_of_the_mean_size": 8.2, "mean_absolute_difference_in_changes_between_members_as_percent_of_their_mean_size": 3.3}, "LDA against r²SCAN+rVV10": {"on_each_member's_sign": {"agree": 3, "disagree": 0}, "on_each_pair's_order": {"agree": 3, "disagree": 0}, "mean_difference": -14.0, "mean_absolute_difference_as_percent_of_the_mean_size": 3.8, "mean_absolute_difference_in_changes_between_members_as_percent_of_their_mean_size": 3.3}}}]}